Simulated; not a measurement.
{"title": "H• breaking the last Ge–Ge back bond of (*Ge)GeH₃, on Si₀.₅Ge₀.₅(100)-(2×1), with one H on each dimer atom (after 2 H₂)", "sort": "a radical's attack on the last back bond", "process": "chemical etching, by neutral molecules or atoms in a vacuum, with no ions, light or solvent", "equation": "(*Ge)GeH₃ + H(g) → *Ge• + GeH₄(g)", "notation": "A star marks an atom that is bound to the rest of the solid, a dot a dangling bond, and (g) one molecule or atom in the gas.", "surface": "Si₀.₅Ge₀.₅(100)-(2×1), with one H on each dimer atom. The surface had already been through (*Ge)₂(*SiH)GeH + H₂(g) → (*Ge)₂GeH₂ + *SiH₂. Then came (*Ge)₂GeH₂ + H₂(g) → (*Ge)GeH₃ + *GeH. Each earlier step gave the lowest such product that a search found, whatever its barrier.", "molecules": ["H, hydrogen atom"], "series": [{"series": "A radical breaks one of a surface atom's bonds (the etchant: H; the atom's end groups: H₃; the atom's bonds to the solid: 1; the atom that the radical attacks: the reacting one; the earlier steps: 2 × H₂; the kind of bond: one to the solid)", "what_changes": "the surface and its site", "here": "Si₀.₅Ge₀.₅(100)-(2×1), with one H on each dimer atom; site 1; (*Ge)GeH₃; bond to *Ge (a back bond)"}, {"series": "A radical breaks one of a surface atom's bonds (the etchant: H; the surface: Si₀.₅Ge₀.₅(100)-(2×1), with one H on each dimer atom; the site: 1; the atom's end groups at first: H; the atom that the radical attacks: the reacting one; the kind of bond: one to the solid; the earlier steps' gas: H₂)", "what_changes": "the number of earlier steps on that atom, and where an atom has unlike bonds the one that breaks", "here": "2, (*Ge)GeH₃, bond to *Ge (a back bond)"}], "method": {"slab": "The slab was cut from the bulk crystal, with 7 atomic layers and an H-capped back. The lowest 2 layers and their H are held. For this record DFT relaxed all but the 32 held atoms of the slab's 84 (Ge₂₈Si₂₈H₂₈), in a periodic cell of 11.07 by 11.07 Å at 90° (1.22 nm²) that is 25 Å high.", "dft": "Plane-wave PAW DFT, with a cutoff of 510 eV (around which the plane waves fade out), a 2×2 mesh of k-points shifted from Γ by 0.5 and 0.5 of a step, Gaussian smearing of 0.01 eV and a dipole correction. Each gas is one molecule in a box, at the same cutoff. Structures were converged on r²SCAN+rVV10's own forces, to 0.03 eV/Å unless a doubt says otherwise, by our optimiser, in which a learned potential only chooses the next point. Each energy is then a single point with a search for lower electronic states, magnetic ones included. The values in HSE06-D3(BJ), rev-vdW-DF2 and RPBE are such single points on r²SCAN+rVV10's structures, and not those methods' own minima or saddles. RPBE has no dispersion term, so can put a state that dispersion binds, as it does a large adsorbed molecule, far too high.", "search": "Paths were searched with the potential PET-MAD (PET-MAD-S 1.6, learned from r²SCAN without spin), with D3(BJ) added. From 1 choice of reacting atoms it relaxed 80 poses with the bonds half made, tried to climb from 2 of them to saddles, and drove the bonds from 10 other starts, and found 10 paths, repeats included. One of the lowest paths was then tried in DFT. A lower path, or another reaction altogether, may exist. Any barrier between the gas and the path's start wasn't searched for in DFT. Beside those counts, a second search from 22 new starts, with another learned potential, offered DFT one further path. Paths that begin after some other reaction were refused. The lowest product was also sought by a second search, from new starts.", "zero_point_terms": "They are harmonic, from the vibrations of 10 atoms at and around the reacting bonds, with all the others held.", "warnings": "The optimiser's points go through the program's interface for dynamics, which can warn of a trajectory's energy whenever the search jumps to an unrelated structure. A real change of electronic state at a given structure shows against its single point, and is then listed as a doubt."}, "known_errors": ["For five abstractions of H from silanes and germane by H or Br atoms in the gas, whose measured activation energies are 0.03 to 0.22 eV, r²SCAN+rVV10 and HSE06-D3(BJ) gave no barrier, and CCSD(T) on r²SCAN+rVV10's paths was 67% too low, so all missed our mark. The highest step of one atom's removal didn't predict the measured activation energies of eight whole etches of Si and SiO₂, and missed our mark. Three of those, all by halogens or their atoms, had a stage for which no path to a stable product was found, and the other five were off by 0.8 eV on average (about 80%).", "In a random 44 steps with a whole barrier, a harder search from another seed moved that by a mean 0.04 eV (3%), and lowered no highest saddle by over 0.05 eV, but in two it found only a barrier 0.3 or 0.5 eV (5 or 48%) higher. Of eight with a partial or stray path, it lowered one by 1.05 eV (75% of those barriers' mean). Of 11 with no barrier, it gave a saddle in one. ", "Energies are electronic ones, extrapolated to no smearing, with no zero-point, thermal or entropy terms and no spin–orbit coupling. They hold for this slab and coverage, and the slab's size wasn't varied for this case.", "A surface that earlier steps prepared may not be in its lowest form. ", "The earlier steps leave the group in a pit, where its neighbours' new atoms can press on it, and its leaving relieves that strain. "], "doubts": ["Semilocal DFT spreads an unpaired electron too widely, which usually lowers a radical's barriers, and can remove them.", "The alloy is one random arrangement, with each layer half Ge and every dimer Si–Ge, whereas Ge gathers at a real face.", "Some of these results are doubtful; see the notes after them."], "reacting_bonds": {"mechanism_searched": "The radical binds to the reacting Ge atom, and the bond parts. An attack on the bond's other atom is another step.", "site_and_mechanism": "directly", "bonds_to_form": ["Ge52–H85"], "bonds_to_break": ["Ge52–Ge44"]}, "outcome": "No barrier was found along this path. DFT followed it downhill to the reacted state. It starts 0.04 eV below the reactants apart, with the gas's nearest atom 2.7 Å from one of the surface's. The step's largest rise is from the path's end to the products apart.", "values": [{"quantity": "barrier from the path's start to its end", "definition": "No saddle was found, in r²SCAN+rVV10. The other methods didn't test that.", "eV": {"r²SCAN+rVV10": 0.0}}, {"quantity": "largest rise", "definition": "Each method's own largest rise from one state to a later one, between the reactants and the products, among the states that it calculated. In r²SCAN+rVV10 it's from the path's end to the products apart.", "eV": {"HSE06-D3(BJ)": 0.36, "RPBE": 0.0}, "zero_point_term_to_add_eV": {"r²SCAN+rVV10": -0.03}}, {"quantity": "reaction energy", "definition": "The energy of the products apart less that of the reactants apart. It's negative where the step releases energy. The surface after was relaxed from this path's end, and may not be in its lowest form.", "eV": {"r²SCAN+rVV10": -1.42, "HSE06-D3(BJ)": -1.18, "RPBE": -2.01}, "zero_point_term_to_add_eV": {"r²SCAN+rVV10": 0.16}}, {"quantity": "reaction energy before anything leaves", "definition": "The energy of the path's end less that of the reactants apart.", "eV": {"r²SCAN+rVV10": -1.66, "HSE06-D3(BJ)": -1.54, "RPBE": -1.83}, "zero_point_term_to_add_eV": {"r²SCAN+rVV10": 0.19}}, {"quantity": "desorption energy of what leaves", "definition": "The energy of the products apart less that of the path's end. It includes the surface's relaxation afterwards, and no barrier to it was searched for.", "eV": {"HSE06-D3(BJ)": 0.36, "RPBE": -0.18}, "zero_point_term_to_add_eV": {"r²SCAN+rVV10": -0.03}}], "notes": ["A separate search over sites and conformers found no product of this equation alone that lies more than 0.05 eV below this path's.", "RPBE's values are less sure, since the program warned of the path's end (changed spin)."], "states": {"about": "All of these are r²SCAN+rVV10's, unless a key names another method. An atom's number is its place in the cell, and a bonded neighbour is any atom within about 1.3 times the sum of the covalent radii, which at a saddle can be a mere contact. Energies count from the surface before the step, with any arriving gas far away. Stiff vibrations are the harmonic ones above 1300 cm⁻¹, of the atoms around the reacting bonds alone. Bader's charges are left out where their basins were doubtful, and on a slab with covalent bonds between like atoms, where their signs can mislead. Löwdin's are on another scale, and are too positive by the electrons that their orbitals miss, as their mean shows. Atoms' moments are Hirshfeld's. A slab's gap and edges are those of the whole thin slab at its k-points, surface states and underside included, so they aren't the material's own. Those points omit Γ, so they can overstate even the slab's gap, and serve only to compare states. Where a molecule has no bound empty level, its LUMO is a state of its box. The dipole is the whole cell's, and is positive where its positive end is on top.", "in_order": [{"state": "the surface before the step", "is": "a minimum", "lengths_Å": {"Ge52–Ge44": 2.44}, "stiff_vibrations_per_cm": [2080, 2110, 2130, 2157], "bonded_neighbours_Å": {"Ge44": "Si51 2.39, Ge52 2.44, Ge39 2.45, Ge36 2.47", "Ge52": "H83 1.53, H76 1.53, H81 1.54, Ge44 2.44"}, "loewdin_charges_e": {"Ge44": -0.03, "Ge52": 0.26, "mean of all atoms": 0.03}, "gap_eV": {"r²SCAN+rVV10": 1.79, "HSE06-D3(BJ)": 2.2}, "band_edges_from_the_vacuum_eV": {"r²SCAN+rVV10": {"highest_filled": -5.1, "lowest_empty": -3.31}, "HSE06-D3(BJ)": {"highest_filled": -5.31, "lowest_empty": -3.12}}, "dipole_e_Å": 0.0}, {"state": "the arriving gas", "is": "an atom of H", "bonded_neighbours_Å": {"H85": "none"}, "loewdin_charges_e": {"H85": 0.0, "mean of all atoms": 0.0}, "moments_muB": {"molecule": 1.0, "H85": 1.0}}, {"state": "the path's start", "is": "no minimum, but the point from which DFT's free relaxation began, as the potential's search placed it", "energy_eV": -0.04, "lengths_Å": {"Ge52–H85": 3.24, "Ge52–Ge44": 2.45}}, {"state": "the path's end", "is": "a minimum", "energy_eV": -1.66, "lengths_Å": {"Ge52–H85": 1.52, "Ge52–Ge44": 3.86}, "stiff_vibrations_per_cm": [2145, 2154, 2158, 2160, 2165], "bonded_neighbours_Å": {"Ge44": "Si51 2.40, Ge36 2.43, Ge39 2.45", "Ge52": "H76 1.52, H83 1.52, H85 1.52, H81 1.52", "H85": "Ge52 1.52"}, "loewdin_charges_e": {"Ge44": -0.03, "Ge52": 0.35, "H85": -0.03, "mean of all atoms": 0.03}, "moments_muB": {"cell": 1.0, "Ge44": 0.47}, "gap_eV": {"r²SCAN+rVV10": 0.6, "HSE06-D3(BJ)": 0.95}, "dipole_e_Å": 0.01}, {"state": "the surface after the step", "is": "a minimum", "stiff_vibrations_per_cm": [2162], "bonded_neighbours_Å": {"Ge44": "Si51 2.40, Ge36 2.43, Ge39 2.45"}, "loewdin_charges_e": {"Ge44": -0.03, "mean of all atoms": 0.03}, "moments_muB": {"cell": 1.0, "Ge44": 0.49}, "gap_eV": {"r²SCAN+rVV10": 0.62, "HSE06-D3(BJ)": 0.96}, "band_edges_from_the_vacuum_eV": {"r²SCAN+rVV10": {"highest_filled": -4.7, "lowest_empty": -4.08}, "HSE06-D3(BJ)": {"highest_filled": -4.86, "lowest_empty": -3.9}}, "dipole_e_Å": 0.0}, {"state": "the leaving gas", "is": "a molecule of GeH₄", "lengths_Å": {"Ge52–H85": 1.52}, "stiff_vibrations_per_cm": [2167, 2174, 2175, 2176], "bonded_neighbours_Å": {"Ge52": "H81 1.52, H83 1.52, H85 1.52, H76 1.52", "H85": "Ge52 1.52"}, "loewdin_charges_e": {"Ge52": 0.39, "H85": -0.04, "mean of all atoms": 0.04}, "homo_lumo_gap_eV": {"r²SCAN+rVV10": 8.47, "HSE06-D3(BJ)": 8.62}}]}, "structures": {"about": "Positions in Å of the reacting groups and the atoms that hold them, with the vacuum along +z. The minima and saddles are r²SCAN+rVV10's. The slab is periodic in its plane, so two bonded atoms may be printed a cell apart.", "the path's start": "Ge36 5.65 2.83 12.52; Ge39 8.32 -0.06 12.61; Ge44 6.85 1.30 14.04; Si51 4.91 0.39 15.09; Ge52 8.16 1.65 16.08; H76 9.66 1.77 15.85; H81 7.90 0.35 16.86; H83 7.68 2.84 16.92; H85 8.13 1.54 19.31", "the path's end": "Ge36 5.58 2.81 12.43; Ge39 8.34 -0.02 12.63; Ge44 6.84 1.40 13.95; Si51 4.98 0.46 15.12; Ge52 8.63 1.27 17.37; H76 9.65 2.14 16.66; H81 8.36 0.02 16.54; H83 7.33 2.04 17.54; H85 9.17 0.87 18.73"}, "notes_on_the_results": {"doubts": ["The program warned of the electronic state or energy of the path's end (changed spin)."]}, "run_times": ["search for the lowest product with the learned potential PET-MAD and D3(BJ), 3 runs (82 to 85 atoms): 62 to 220 s each on 16 vCPUs (AMD EPYC, Intel Xeon).", "r²SCAN+rVV10 relaxation, with the learned potential PET-MAD choosing the steps, 11 runs (80 to 85 atoms): 28 to 341 s each on 16 vCPUs (AMD EPYC).", "r²SCAN+rVV10 single point, with a search for lower electronic states, 13 runs (80 to 85 atoms): 54 to 195 s each on 16 vCPUs (AMD EPYC).", "r²SCAN+rVV10 relaxation of a molecule in the DFT code, with the learned potential PET-MAD choosing the steps, 4 runs (1 to 5 atoms): 10 to 36 s each on 8 vCPUs (AMD EPYC).", "r²SCAN+rVV10 single point of a molecule in the DFT code, with a search for lower electronic states, 4 runs (1 to 5 atoms): 17 to 39 s each on 8 vCPUs (AMD EPYC).", "relaxations with the learned potential PET-MAD and D3(BJ) (84 atoms): 232 s on 8 vCPUs (AMD EPYC).", "search for the step's paths with the learned potential PET-MAD and D3(BJ) (85 atoms): 312 s on 16 vCPUs (Intel Xeon).", "starts for a second search with the learned potential PET-MAD and D3(BJ) (85 atoms): 103 s on 8 vCPUs (Intel Xeon).", "searches for saddles and their ends with a learned potential, and not DFT (85 atoms): 16 s on one shared H100.", "single points on a second search's paths with the learned potential PET-MAD and D3(BJ) (85 atoms): 81 s on 4 vCPUs (AMD EPYC).", "r²SCAN+rVV10 search for saddles and their ends in the DFT code, with the learned potential PET-MAD choosing the steps (85 atoms): 537 s on 16 vCPUs (AMD EPYC).", "first guesses at the step's saddles with the learned potential PET-MAD and D3(BJ) (85 atoms): 182 s on 16 vCPUs (AMD EPYC).", "relaxations with a learned potential, and not DFT (80 atoms): 5 s on one shared H100.", "checks of the proposed structures with the learned potential PET-MAD and D3(BJ) (85 atoms): 28 s on 8 vCPUs (AMD EPYC).", "rev-vdW-DF2 single point of a molecule in the DFT code, with a search for lower electronic states, 2 runs (1 to 5 atoms): 11 to 13 s each on 8 vCPUs (AMD EPYC).", "RPBE single point of a molecule in the DFT code, with a search for lower electronic states, 2 runs (1 to 5 atoms): 7 to 8 s each on 8 vCPUs (AMD EPYC).", "HSE06-D3(BJ) single point of a molecule in the DFT code, with a search for lower electronic states, 2 runs (1 to 5 atoms): 8 to 16 s each on 8 vCPUs (AMD EPYC).", "rev-vdW-DF2 single point, with a search for lower electronic states (84 atoms): 52 s on 16 vCPUs (AMD EPYC).", "RPBE single point, with a search for lower electronic states (84 atoms): 37 s on 16 vCPUs (AMD EPYC).", "HSE06-D3(BJ) single point, with a search for lower electronic states (84 atoms): 16 s on one H200.", "rev-vdW-DF2 single points on 2 structures in the DFT code, with a search for lower electronic states (85 atoms): 173 s on 16 vCPUs (AMD EPYC).", "RPBE single points on 2 structures in the DFT code, with a search for lower electronic states (85 atoms): 221 s on 16 vCPUs (AMD EPYC).", "HSE06-D3(BJ) single points on 2 structures in the DFT code, with a search for lower electronic states (85 atoms): 46 s on one H200.", "r²SCAN+rVV10 force constants by finite differences in the DFT code, 3 runs (80 to 85 atoms): 351 to 1,023 s each on 16 vCPUs (AMD EPYC).", "r²SCAN+rVV10 force constants by finite differences in the DFT code, 2 runs (1 to 5 atoms): 29 to 58 s each on 8 vCPUs (AMD EPYC)."]}